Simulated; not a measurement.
{"formula": "BaInF5", "space_group": "Immm", "property": "Bader charges", "method": {"name": "r²SCAN, with Bader's analysis of the density", "program": "our DFT code", "known_error": "In our tests on over 100 crystals, our DFT code's and VASP's mean charges of an element differed by 0.01 e in the median, and by about 0.3 e at most, in perchlorates, where our DFT code's match a calculation with all the electrons."}, "notes": ["A Bader charge is not an oxidation state: in a salt it's usually smaller, and in an alloy it also counts how the atoms share the space.", "Our own script averages the atoms' charges, and gives any maximum of the density on a bond between two like atoms of a non-metal or metalloid to those atoms.", "The remaining notes are on the crystal's structure and ground state.", "The gap of a halide in r²SCAN is typically 25 to 35% too narrow, by our tests."], "caution": "The crystal's structure or ground state is in some doubt; see the notes after the results.", "values": {"mean_charges_e": {"Ba": 1.76, "In": 2.21, "F": -0.79}, "mean_basin_volumes_Å3": {"Ba": 26.3, "In": 11.3, "F": 17.8}}, "structure": {"cell": {"a": 4.28, "b": 7.23, "c": 9.12}, "sites": [["Ba", "2a", 0, 0, 0], ["In", "2c", 0.5, 0.5, 0], ["F", "2d", 0.5, 0, 0.5], ["F", "4h", 0, 0.2887, 0.5], ["F", "4i", 0, 0, 0.2775]], "relaxed_in": "r²SCAN", "starting_structure": "a calculated one from the Alexandria database"}, "ground_state": {"method": "r²SCAN", "program": "our DFT code", "energy_above_hull_meV_per_atom": 81, "magnetic_order": "none"}, "notes_on_the_results": {"notes": ["The basins leave out 10% of the cell, where the density is under 0.001 electrons per bohr³.", "The remaining notes are on the crystal's structure and ground state.", "Another structure of this formula, one from the Materials Project in space group P2_1/c, lies 60 meV per atom below the crystal."]}, "run_times": {"this_property": ["Our DFT code, r²SCAN single point with Bader charges (7 atoms, 288 k-points): 10 s on 4 vCPUs (AMD EPYC)."]}}